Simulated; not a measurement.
{"formula": "Ti5TaSn2", "space_group": "P-4m2", "property": "plasma frequency and Fermi velocity", "method": {"name": "r²SCAN", "program": "The DFT code and BoltzTraP2 26.3.1", "known_error": "In our tests on 28 metals, its plasma frequencies missed the measured ones by 13% in the median and were mostly too high, most of all in the magnets Fe and FeSn, at 1.7 and 2.6 times the measured."}, "notes": ["BoltzTraP2 interpolated the bands from 144 irreducible k-points. The sums over the Fermi surface are at 300 K, without spin–orbit coupling. The plasma frequency is Drude's, unscreened. All electrons are taken to have one mean free path λ, which isn't calculated. Correlations that make electrons heavier are left out.", "These are the figures of the magnetic order that is given, and can change much with that order.", "The remaining notes are on the crystal's structure and ground state.", "r²SCAN can give a metal moments that are too large, or that the real one lacks, and can choose the wrong order."], "structure": {"cell": {"a": 5.268, "c": 5.248}, "sites": [["Ti", "1a", 0, 0, 0], ["Ti", "4k", 0.2484, 0.5, 0.2605], ["Ta", "1d", 0, 0, 0.5], ["Sn", "2g", 0, 0.5, 0.7559]], "relaxed_in": "r²SCAN", "starting_structure": "a calculated one from the Open Quantum Materials Database"}, "values": {"plasma_frequency_eV": 2.78, "rms_fermi_velocity_1e5_m_per_s": 2.27, "resistivity_times_mean_free_path_1e-16_ohm_m2": 16.6, "lowest_plasma_frequency_eV": 2.71, "highest_plasma_frequency_eV": 2.92, "resistivity_times_mean_free_path_along_best_axis_1e-16_ohm_m2": 15.3, "resistivity_times_mean_free_path_along_worst_axis_1e-16_ohm_m2": 17.4, "spin_polarisation_of_current_percent": 36}, "ground_state": {"method": "r²SCAN", "program": "dft", "energy_above_hull_meV_per_atom": 36, "magnetic_order": "ferromagnetic"}, "notes_on_the_results": {"notes": ["The plasma frequency is 2.71 eV in the ab plane and 2.92 along c, with a root mean square of 2.78.", "The resistivity times λ is 17.4 × 10⁻¹⁶ Ω m² in the ab plane and 15.3 along c, with a harmonic mean of 16.6.", "The mean plasma frequency is 2.29 eV for the majority spin and 1.58 eV for the minority spin, which add in squares. In these sums the two spins have 0.67 and 0.37 states per eV and atom, with root-mean-square velocities of 2.33 and 2.16 × 10⁵ m/s. With one relaxation time, the current's spin polarisation is 36%, in favour of the majority spin."]}, "run_times": {"this_property": ["r²SCAN single point with band energies, 3 runs (8 atoms, 600 k-points, spin-polarised): from 21 s (bands at 60 k-points) to 39 s (bands at 320 k-points) on 16 vCPUs (AMD EPYC), summing to 86 s.", "BoltzTraP2, band interpolation and Boltzmann transport, 2 runs (8 atoms, 16 bands): 4 s (144 irreducible k-points) and 5 s (60 irreducible k-points) on 4 vCPUs (AMD EPYC).", "Together these used 24 vCPU-minutes."]}}